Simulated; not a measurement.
{"material": "amorphous Si₅₁H₄₉ at 1.983 g/cm³", "nominal_atomic_percent": {"H": 49.0, "Si": 51.0}, "how_its_cells_were_made": "Learned potentials (NEPs) cooled 6 melts of about 151 atoms (starting temperature 1900 to 2100 K) at 4.2 to 4.6 K/ps, at the stated density. Of several coolings of each, the amorphous one of lowest energy was annealed by the learned potential PET-MAD. The amorphous ones were 6 from NEP89. VASP, in r²SCAN+rVV10 without spin, then relaxed each glass's atoms at 0 K. Springs hindered gas molecules from forming while it was hot. The density is an input. So fast a quench leaves far more dangling bonds than a real film has, and the composition may really crystallise or unmix.", "cell": "Number 2 of 6. One cell's values scatter about the glass's.", "atoms_in_the_cell": {"H": 74, "Si": 77}, "structure": {"method": "A learned potential's quench, last relaxed in r²SCAN+rVV10 by our DFT code.", "cubic_cell_side_angstrom": 12.327, "positions_angstrom": {"H": [[7.45, 2.68, 8.81], [3.82, 6.01, 5.05], [10.79, 5.04, 4.51], [12.06, 7.7, 9.84], [1.73, 7.64, 10.91], [1.3, 5.19, 11.13], [2.32, 3.01, 7.57], [9.56, 8.11, 9.78], [0.75, 7.74, 2.59], [8.79, 8.21, 7.42], [11.04, 11.21, 7.56], [2.23, 10.06, 9.39], [1.71, 7.36, 6.51], [0.12, 10.82, 3.59], [9.91, 11.56, 3.62], [11.12, 1.42, 6.98], [0.23, 11.9, 5.94], [7.88, 0.15, 7.52], [9.97, 7.46, 5.09], [3.31, 6.08, 10.62], [3.44, 3.31, 5.32], [6.26, 1.9, 7.51], [10.87, 4.37, 6.8], [8.74, 4.81, 3.38], [9.66, 10.55, 11.5], [7.74, 7.27, 6.03], [10.62, 8.98, 8.41], [5.19, 3.3, 10.37], [5.97, 10.26, 10.11], [2.11, 5.06, 6.38], [1.96, 0.16, 10.2], [3.81, 1.86, 8.98], [1.87, 10.19, 5.77], [9.18, 0.09, 8.54], [1.54, 9.09, 4.19], [6.74, 8.6, 12.01], [6.86, 8.35, 8.88], [8.99, 5.66, 6.69], [0.86, 4.15, 7.77], [9.75, 2.41, 8.35], [11.69, 9.18, 11.2], [6.58, 0.73, 9.65], [9.55, 12.22, 5.97], [4.04, 11.71, 10.39], [5.66, 8.39, 6.42], [11.74, 9.04, 4.53], [0.4, 4.96, 0.92], [11.14, 4.57, 8.93], [8.7, 1.87, 6.42], [3.57, 8.64, 5.41], [0.76, 1.75, 6.11], [0.8, 0.85, 8.17], [4.88, 4.82, 11.59], [3.21, 8.79, 7.6], [8.55, 10.16, 4.58], [4.49, 1.08, 10.61], [8.4, 9.91, 9.06], [0.03, 5.78, 7.17], [3.0, 4.64, 8.79], [0.29, 11.35, 9.6], [3.83, 9.43, 9.75], [9.58, 6.3, 8.92], [12.18, 6.8, 11.61], [1.28, 6.26, 9.22], [3.04, 5.26, 0.06], [10.66, 10.17, 5.48], [10.64, 11.24, 9.98], [7.93, 6.79, 10.91], [2.42, 6.88, 4.15], [7.76, 11.06, 10.28], [6.69, 4.61, 10.1], [9.95, 3.04, 2.56], [10.61, 9.9, 2.88], [2.46, 4.99, 4.01]], "Si": [[10.77, 3.86, 5.41], [4.64, 10.64, 9.58], [12.01, 8.53, 8.63], [4.51, 2.38, 11.32], [6.75, 6.46, 5.29], [0.43, 2.72, 5.05], [0.01, 6.59, 3.19], [5.54, 4.0, 3.43], [9.12, 12.08, 2.48], [3.89, 7.52, 7.95], [6.51, 0.37, 4.63], [2.22, 4.15, 5.21], [7.07, 3.09, 1.93], [4.92, 11.36, 7.43], [4.21, 0.42, 4.22], [2.33, 2.54, 12.03], [9.11, 1.13, 11.4], [8.77, 3.35, 8.94], [3.33, 0.35, 6.37], [1.2, 4.92, 2.19], [11.16, 3.95, 12.14], [6.78, 4.14, 5.41], [4.14, 2.27, 2.88], [4.05, 9.22, 2.5], [0.43, 1.66, 3.01], [0.79, 3.81, 10.94], [5.54, 7.81, 11.62], [2.79, 8.31, 4.18], [10.49, 0.48, 0.78], [8.36, 9.62, 7.61], [3.65, 2.37, 7.6], [6.58, 0.56, 6.97], [9.99, 10.93, 6.56], [4.66, 6.15, 6.26], [11.05, 2.53, 1.69], [5.27, 4.11, 7.19], [5.47, 1.8, 1.01], [8.72, 2.79, 5.24], [2.73, 6.02, 9.26], [7.84, 4.61, 0.4], [3.21, 11.37, 2.66], [2.78, 6.19, 1.19], [6.7, 7.07, 3.06], [5.77, 5.63, 0.12], [7.09, 10.45, 4.6], [4.9, 5.89, 2.22], [6.27, 9.72, 6.58], [8.06, 1.6, 3.38], [0.28, 7.2, 6.88], [5.73, 7.5, 9.33], [5.97, 12.03, 0.34], [1.43, 11.35, 6.59], [0.98, 10.42, 8.7], [1.98, 0.29, 11.68], [10.57, 9.07, 1.66], [9.18, 7.57, 11.1], [8.67, 5.46, 8.11], [10.87, 6.26, 12.06], [3.74, 11.44, 0.36], [9.14, 3.41, 11.21], [12.31, 9.39, 0.21], [8.52, 5.81, 2.29], [10.5, 6.83, 1.91], [7.22, 0.01, 10.78], [2.11, 2.83, 2.0], [1.86, 8.02, 0.01], [7.52, 10.67, 1.4], [11.77, 1.47, 8.31], [10.23, 0.27, 9.57], [3.82, 9.12, 0.19], [0.2, 11.67, 0.49], [9.01, 9.54, 0.05], [12.3, 3.64, 8.82], [0.9, 11.73, 2.72], [6.46, 5.35, 8.83], [6.33, 9.31, 2.8], [11.44, 7.67, 4.99]]}}, "density": {"method": "It's an input.", "g_per_cm3": 1.98}, "pressure": {"method": "The static pressure at that density, in r²SCAN+rVV10 by our DFT code.", "known_error": "It was within 1.5 GPa of VASP's in 19 films. It depends on the quench, and isn't a prediction of a deposited film's stress.", "gpa": 7.0}, "thermal_conductivity": {"method": "Calculated by the harmonic theory of Allen and Feldman, in r²SCAN+rVV10 without spin, by our plane-wave PAW DFT code. That relaxed the cell's atoms again at its volume, to 0.003 eV/Å, and found its force constants by perturbation theory, at 500 eV and the k-point (¼, ¼, ¼). They were interpolated to 4×4×4 wavevectors, with the long-ranged forces of the Born charges. A mode's diffusivity sums its couplings to the others by the heat flux, and we gave that sum's delta function a Gaussian's standard deviation of 1.1 meV, which is four spacings of the lower half of the modes. The modes have Bose–Einstein statistics, and the structure is frozen at every temperature. Anharmonicity, the long free paths of sound waves, any electrons' heat and a film's interfaces are left out.", "known_error": "It failed its check, and can read far too low. For 17 films of silicon nitride, silicon and carbon at room temperature, it gave a median 0.7 of the measured value, and 0.4 to 1.0 for eight in ten. It told them apart no better than one constant does. Hydrogenated silicon came out at a third of the measured value, and a bulk diamond-like carbon at under a tenth. Three carbon films read 0.8 to 1.5 at room temperature, and 0.4 to 0.9 at 100 K.", "at_300_k_w_per_m_k": 0.562, "along_x_y_and_z_at_300_k_w_per_m_k": [0.594, 0.602, 0.49], "by_temperature_w_per_m_k": {"100 K": 0.337, "150 K": 0.427, "200 K": 0.488, "250 K": 0.531, "300 K": 0.562, "400 K": 0.6, "500 K": 0.622, "600 K": 0.635}}, "dielectric_response": {"method": "Perturbation theory in r²SCAN+rVV10 by our DFT code, on a shifted 2×2×2 mesh, with the ions' part from the harmonic modes at Γ. One soft mode can dominate that part in a cell.", "known_error": "These weren't checked against measurements, and defect levels in a quenched cell's gap can inflate them. In 16 cells the electronic constant was a median 7% above that of a method in VASP, and the static one 11%.", "electronic_dielectric_constant": 8.17, "static_dielectric_constant": 9.76, "mean_born_charges_e": {"H": -0.55, "Si": 0.53}}, "run_times": ["r²SCAN+rVV10 relaxation, perturbation theory with a field and Allen–Feldman sums in our DFT code (151 atoms): 2,290 s on 16 vCPUs (AMD EPYC)."]}